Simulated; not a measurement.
{"formula": "ScTaCoRu", "space_group": "P4mm", "property": "electric field gradients and quadrupole couplings", "method": {"name": "r²SCAN", "program": "dft", "known_error": "In our tests on 74 crystals, none a known magnet or with a U, 83 quadrupole couplings lay typically 10% from the measured ones, but small ones can be far off, and in four salts with nearly degenerate d orbitals Fe's Mössbauer splittings were mostly 1.6 to 3 times too large."}, "notes": ["The gradients are for atoms at rest. Vzz is the tensor's principal value of largest size. A coupling is the size of eQVzz/h, for the isotope's tabulated quadrupole moment Q (Stone, IAEA, INDC(NDS)-0833, 2021).", "Spin–orbit coupling is left out, which can move the gradients at and beside Ta. In our tests it moved some heavy elements' by next to nothing, and Bi's in Bi₂Se₃ by over half.", "The gradients are those of the magnetic state, whose order, uneven filling of the orbitals or slight distortion can give a site a gradient or an asymmetry that the structure's symmetry forbids. Where it makes a site's atoms differ, the largest is given. An NQR line leaves out the hyperfine field of that order, which would split it.", "The remaining notes are on the crystal's structure and ground state.", "r²SCAN puts the magnetic metals Cr, Fe and Co too low in energy beside many of their compounds, so one that has been made can seem unstable, most of all where that element is among its competing phases.", "r²SCAN can give a metal moments that are too large, or that the real one lacks, and can choose the wrong order."], "caution": "Some of these results are doubtful; see the notes after them.", "values": {"sites": {"Sc": {"Vzz_1e21_V_per_m2": -0.76, "asymmetry": 0.0, "Vzz_axis": "along c", "isotope": "45Sc", "quadrupole_coupling_size_MHz": 4.05, "highest_NQR_line_MHz": 0.868}, "Ta": {"Vzz_1e21_V_per_m2": 4.95, "asymmetry": 0.0, "isotope": "181Ta", "quadrupole_coupling_size_MHz": 379, "highest_NQR_line_MHz": 81.2}, "Co": {"Vzz_1e21_V_per_m2": 0.56, "asymmetry": 0.0, "isotope": "59Co", "quadrupole_coupling_size_MHz": 5.64, "highest_NQR_line_MHz": 1.21}, "Ru": {"Vzz_1e21_V_per_m2": 1.62, "asymmetry": 0.0, "isotope": "101Ru", "quadrupole_coupling_size_MHz": 18.0, "highest_NQR_line_MHz": 5.39}}}, "structure": {"cell": {"a": 3.133, "c": 6.37}, "sites": [["Sc", "1a", 0, 0, 0], ["Ta", "1a", 0, 0, 0.4914], ["Co", "1b", 0.5, 0.5, 0.2635], ["Ru", "1b", 0.5, 0.5, 0.7279]], "relaxed_in": "r²SCAN", "starting_structure": "a calculated one from the Alexandria database"}, "ground_state": {"method": "r²SCAN", "program": "dft", "energy_above_hull_meV_per_atom": 21, "magnetic_order": "ferromagnetic"}, "notes_on_the_results": {"notes": ["At Ta, Co and Ru, a coarser mesh of k-points may change the gradient by up to a quarter, or by 0.04 × 10²¹ V/m² where it is small."]}, "run_times": {"this_property": ["r²SCAN single point with electric field gradients, 2 runs (4 atoms, spin-polarised): 50 s (6,084 k-points) and 2.3 min (15,552 k-points) on 16 vCPUs (AMD EPYC)."]}}